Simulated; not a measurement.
{"formula": "K3ErOs2O9", "space_group": "P-3m1", "property": "band gap", "method": {"name": "HSE06, without phonons or spin–orbit coupling", "program": "our DFT code", "known_error": "In our tests HSE06 left no gap in two magnets that are measured to have one of about 1 eV or more."}, "notes": ["The calculation keeps the crystal's symmetry, so it could miss a gap that needs orbitals or charges to order, or atoms to pair.", "Spin–orbit coupling, which is left out, can open a gap in a partly filled 4d or 5d shell.", "An atomic sphere holds only a third to three quarters of a 4d or 5d ion's spin.", "The remaining notes are on the crystal's structure and ground state.", "Er is calculated as trivalent, with its 4f electrons held in the core, so their moment and levels are left out. Its PAW file is pslibrary's, regenerated with an added f projector that was set by agreement with VASP.", "Without a U, r²SCAN can turn an insulating oxide or halide with moments into a metal.", "The ground state's values with spin–orbit coupling are our DFT code's without it, plus the changes that VASP finds in r²SCAN, since our DFT code can't add it with our PAW files that hold 4f electrons in the core.", "r²SCAN can give a metal moments that are too large, or that the real one lacks, and can choose the wrong order."], "caution": "The crystal's structure or ground state is in some doubt; see the notes after the results.", "values": {"band_gap_eV": 0.0, "sizes_of_the_largest_moments_within_atomic_spheres_μB": {"Os": 0.65}}, "structure": {"cell": {"a": 5.651, "c": 6.996}, "sites": [["K", "1a", 0, 0, 0], ["K", "2d", "1/3", "2/3", 0.3364], ["Er", "1b", 0, 0, 0.5], ["Os", "2d", "1/3", "2/3", 0.8453], ["O", "3e", 0.5, 0, 0], ["O", "6i", 0.1781, 0.8219, 0.6897]], "relaxed_in": "r²SCAN", "starting_structure": "a calculated one from the Alexandria database"}, "ground_state": {"method": "r²SCAN", "program": "our DFT code", "energy_above_hull_meV_per_atom": 0, "band_gap_eV": 0.0, "band_gap_with_spin_orbit_eV": 0.0, "magnetic_order_without_4f_moments": "antiferromagnetic", "kind_of_order_is_decided_in_this_method": false}, "notes_on_the_results": {"notes": ["The remaining notes are on the crystal's structure and ground state.", "The magnetic order is undecided, since the lowest states are too close to rank with confidence."]}, "run_times": {"this_property": ["Our DFT code, HSE06 single point with band energies, 2 runs (30 atoms, 50 k-points, bands at 8 k-points, spin-polarised): 5.3 to 9.2 min each on 32 vCPUs (AMD EPYC).", "Our DFT code, PBEsol+U single point, 4 runs (30 atoms, 9 k-points, spin-polarised): 6 to 13 s each on 4 vCPUs (AMD EPYC), summing to 33 s.", "Our DFT code, PBEsol+U search for the lowest filling of the orbitals (30 atoms, 9 k-points, spin-polarised, light settings): 1.9 min on 4 vCPUs (AMD EPYC).", "Together these used 7.9 vCPU-hours."]}}